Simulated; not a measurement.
{"formula": "PbUZrO6", "space_group": "P-31c", "property": "relaxed structure and formation energy", "method": {"name": "r²SCAN", "program": "dft", "known_error": "On compounds of Pa to Cm in our tests, with or without rVV10, it missed over 50 measured formation enthalpies by 0.07 to 0.08 eV per atom and 147 volumes by 2.2% on average. Its competing phases and elements may have used any of our builds. Put on one zero, their energies agreed within 0.13 meV per atom in nine of ten, but about one magnetic run in fifty ended in another state."}, "notes": ["A learned potential took the relaxation's first steps, and DFT finished it. No distortion of lower symmetry was looked for, except any that an order of spins or orbitals brings, so the crystal may be unstable against one.", "The values with spin–orbit coupling rest on a further run, with no atom moved. All the others leave it out. With Pa to Cm we haven't tested the coupling's effect on the formation energy against measurement, and it can differ much between functionals and between programs.", "The hull is built from a list of measured and predicted phases of these elements, in the same method. Most of those were relaxed by a learned potential and then loosely by DFT, which in a few left the potential's cell as it was.", "In our tests the cohesive energies of 22 transition metals missed by 0.4 eV per atom on average, and a compound carries its elements' errors in proportion.", "In our tests the cohesive energies of Th to Cm missed by up to 1 eV per atom.", "Without spin–orbit coupling, which lowers free atoms of Tl, Pb, Bi and Po, the cohesive energy is too high.", "Our list of phases has no other structure of this formula, so none was compared.", "Uranium has no stable isotope, so this crystal is radioactive.", "Where empty 5f levels set the gap, that in r²SCAN can be far narrower than a hybrid functional's, and we haven't tested it against measurement.", "With spin–orbit coupling a gap in r²SCAN is usually too narrow, so it needn't be nearer the real one than the gap without."], "values": {"formation_energy_eV_per_atom": -2.946, "energy_above_hull_meV_per_atom": 82, "cohesive_energy_eV_per_atom": 6.39, "band_gap_eV": 1.76, "gap_is_direct": true, "least_direct_gap_eV": 1.76, "density_g_per_cm3": 7.32, "volume_Å3_per_atom": 15.95, "magnetic_order": "none", "formation_energy_with_spin_orbit_eV_per_atom": -2.935, "band_gap_with_spin_orbit_eV": 1.63, "least_direct_gap_with_spin_orbit_eV": 1.63, "dimensions_of_bonding": 3, "is_polar": false, "nearest_neighbours_Å": {"U–O": 2.09, "Zr–O": 2.11, "Pb–O": 2.59}, "neighbours": {"Pb": "6 O at 2.59 Å [PbO₆ octahedron]", "U": "6 O at 2.09 Å [UO₆ octahedron, angles 77 to 96°]", "Zr": "6 O at 2.11 Å [ZrO₆ octahedron, angles 76 to 96°]", "O": "1 U at 2.09 Å, 1 Zr at 2.11 Å and 1 Pb at 2.59 Å"}, "shortest_distances_of_other_pairs_Å": {"U–Zr": 3.29}, "lowest_mixture_of_other_formulas": [{"formula": "PbUO4", "space_group": "Pbcm", "share_of_atoms": 0.667, "formation_energy_eV_per_atom": -2.671, "structure_is_from": "the Materials Project"}, {"formula": "ZrO2", "space_group": "P2_1/c", "share_of_atoms": 0.333, "formation_energy_eV_per_atom": -3.742, "structure_is_from": "the Materials Project"}], "energy_above_that_mixture_meV_per_atom": 82}, "structure": {"cell": {"a": 5.693, "c": 10.229}, "sites": [["Pb", "2b", 0, 0, 0], ["U", "2c", "1/3", "2/3", 0.25], ["Zr", "2d", "2/3", "1/3", 0.25], ["O", "12i", 0.0027, 0.3742, 0.1444]], "relaxed_in": "r²SCAN", "before_relaxation": {"source": "a calculated one from the Alexandria database", "space_group": "P-31c", "cell": {"a": 5.73, "c": 10.43}, "sites": [["Pb", "2b", 0, 0, 0], ["U", "2c", "1/3", "2/3", 0.25], ["Zr", "2d", "2/3", "1/3", 0.25], ["O", "12i", 0.0043, 0.3744, 0.1452]]}}, "notes_on_the_results": {"notes": ["Through its 6 O, Pb shares corners with 6 U and 6 Zr. Through its 6 O, U shares edges with 3 Zr, and corners with 6 Pb. Through its 6 O, Zr shares edges with 3 U, and corners with 6 Pb.", "The formation energy is relative to fcc Pb, α-U, ω-Zr (lower in r²SCAN than its usual form) and O₂ molecules.", "No moments survive from a start with parallel spins.", "The band gap is direct, at Γ."]}, "run_times": {"relaxation_and_ground_state": ["The learned potential PET-OMat, first guess at the structure, which DFT may not use (18 atoms): 8 s on 4 vCPUs (Intel Xeon).", "r²SCAN single point, 2 runs (18 atoms): 16 s (32 k-points) and 22 s (48 k-points, spin-polarised) on 4 vCPUs (Intel Xeon).", "r²SCAN relaxation (18 atoms, 48 k-points, 8 steps): 2.1 min on 4 vCPUs (Intel Xeon).", "r²SCAN relaxation (18 atoms, 196 k-points, 2 steps): 7 s on 16 vCPUs (AMD EPYC).", "r²SCAN single point with band energies, 2 runs (18 atoms, 48 k-points): 19 s (bands at 3 k-points) and 25 s (bands at 35 k-points) on 4 vCPUs (Intel Xeon).", "r²SCAN+SOC single point with band energies, 2 runs (18 atoms, 32 k-points): 6 s (bands at 7 k-points) and 12 s (with a search for the band edges over many further k-points) on 16 vCPUs.", "Together these used 21 vCPU-minutes."]}}